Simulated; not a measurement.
{"formula": "K2SnI2Cl2", "space_group": "C2/m", "property": "refractive index and optical absorption", "method": {"name": "r²SCAN+rVV10 by independent particles, moved to HSE06's gap, without excitons, local fields, phonons or spin–orbit coupling", "program": "dft", "known_error": "In our tests on 54 crystals with direct gaps over 1.2 eV, it missed the refractive index measured below the gap by 3% on average, while Abbe numbers were about a quarter too high, and absorption near the edge was often only half the measured."}, "notes": ["If p, d or f levels of I form a band edge, spin–orbit coupling mixes them, which can shrink the spread between polarisations.", "The onsets share the error of HSE06's gap. In our tests on 31 oxides and halides of Zn, Cd, Ga, In, Ge, Sn or Sb, HSE06's gap was nearly always narrower than the measured one, by 0.55 eV on average.", "If this is a halide perovskite, its gap with the coupling is far too narrow: in our tests by 0.5 eV with germanium, and in static cubic cells by 1.1 to 2.1 with tin and 1.5 with lead.", "Coordinates of k are in the reciprocal axes of the conventional cell.", "The remaining notes are on the crystal's structure and ground state.", "The gap of a halide in r²SCAN+rVV10 is typically 25 to 35% too narrow, by our tests."], "caution": "Some of these results are doubtful; see the notes after them.", "structure": {"cell": {"a": 15.892, "b": 4.513, "c": 8.426, "beta": 120.88}, "sites": [["K", "4i", 0.1596, 0, 0.6033], ["Sn", "2a", 0, 0, 0], ["I", "4i", 0.4623, 0, 0.229], ["Cl", "4i", 0.1951, 0, 0.2734]], "relaxed_in": "r²SCAN+rVV10", "starting_structure": "a calculated one from the Alexandria database"}, "values": {"refractive_index_at_long_wavelengths": 2.01, "electronic_permittivity": 4.03, "refractive_index_at_589_nm": 2.13, "refractive_index_at_589_nm_by_polarisation": {"nearly perpendicular to the bc plane": 1.92, "at 9° from c": 2.22, "along b": 2.23}, "birefringence_at_long_wavelengths": 0.214, "birefringence_at_589_nm": 0.307, "abbe_number": 9.9, "onset_of_direct_absorption_at_1_per_μm_eV": 3.08, "onset_above_band_gap_eV": 0.16, "onset_of_direct_absorption_at_10_per_μm_eV": 3.66, "direct_absorption_at_589_nm_per_μm": 0, "efficiency_of_an_ideal_solar_cell_0.5_μm_thick_by_direct_absorption_percent": 3.4}, "ground_state": {"method": "r²SCAN+rVV10", "program": "dft", "energy_above_hull_meV_per_atom": 45, "magnetic_order": "none"}, "notes_on_the_results": {"notes": ["Every transition is moved up by 0.41 eV, which makes the least direct gap 3.08 eV, as in HSE06. The band gap in HSE06 is 2.92 eV, and without phonons nothing is absorbed between the two.", "The transition across r²SCAN+rVV10's least direct gap, at the zone-boundary point k = (1, 0, −0.5), is allowed: its Kane energy 2|p|²/m is 1.39 eV, as a mean over polarisations.", "Some polarisation reaches 1 per μm at 3.08 eV, and at 3.83 eV all of them do, a spread of 0.75 eV. The first polarisation lies at 7° from c and the last at 43° from a, 85° apart.", "Up to 10 eV, the mean ε₂, smoothed by 0.1 eV, has 6 peaks, of which the lowest in energy and the most prominent are 5.3 at 3.9 eV, 5.4 at 4.7 eV, 3.9 at 5.9 eV and 4.0 at 6.9 eV.", "Sunlight (AM1.5G) offers 2.3 mA/cm² above the band gap of 2.92 eV, of which a film 500 nm thick on a mirror, with no reflection at its front, absorbs 1.4 by direct transitions. With only the radiative loss of a perfect absorber with that gap, a film's efficiency would be 3.4%.", "Spin–orbit coupling, which is left out, narrows the least direct gap by 0.12 eV, and may move the onsets by as much."]}, "run_times": {"this_property": ["HSE06 single point with band energies (7 atoms, 45 k-points, bands at 6 k-points): 8 s on 16 vCPUs (AMD EPYC).", "r²SCAN+rVV10 single point with independent-particle optics (7 atoms, 72 k-points, 36-point k-mesh for the optics, 85 bands, k·p interpolation between the k-points): 39 s on 4 vCPUs (Intel Xeon).", "r²SCAN+rVV10 single point with independent-particle optics (7 atoms, 72 k-points, 1 k-point for the optics, 18 empty bands): 24 s on 4 vCPUs (Intel Xeon).", "Together these used 6.3 vCPU-minutes."]}}